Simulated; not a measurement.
{"formula": "C13H18N2O5", "space_group": "P2_1", "property": "orbital make-up of the electronic states", "method": {"name": "r²SCAN+rVV10, with Löwdin's projections of the states", "program": "our DFT code", "known_error": "In our tests on 61 crystals, our DFT code and VASP agreed within 0.05 eV on a centre and 1 point on a share nine times in ten, but another choice of orbitals often changes a share by 10 to 60% of itself, and typically moves a centre by 0.1 eV, or by 0.3 for an early metal's d and 0.7 for a metal's p."}, "notes": ["Our DFT code projects the states on free atoms' orbitals, made orthogonal by Löwdin's method, and our own script averages over energy, so counts and shares are approximate.", "A shell's centre is the mean energy of the middle 80% of its filled states, over all its element's atoms, and its marks are the means around their 10% and 90% points. Its count includes its share of the bonds, so a formally empty shell has one too.", "What a shell has below the lowest energy that is counted, as in the 2s bands of N, O and F, is left out, so its count can be short.", "Energies are from the valence-band top, and states are counted down to −12 eV. A shell may have gaps between its marks, so its centre is a mean and needn't be a level. Weight in a distant band can pull a mark far out, and the centre too.", "The shares of the highest filled and the lowest empty state are means over any states that are degenerate with them. Those within 0.3 eV can differ, since a flatter band nearby can outweigh that state.", "The rest of the states lies in shells that aren't named, such as most elements' outer s, or in no orbital, as between the atoms.", "The remaining notes are on the crystal's structure and ground state.", "In a crystal of molecules, the gap in r²SCAN+rVV10 was typically 35 to 45% narrower than by G₀W₀ in our tests."], "values": {"filled_shells": {"C 2p": {"electrons_per_atom": 2.7, "centre_eV": -5.12, "lower_mark_eV": -9.1, "upper_mark_eV": -1.4}, "H 1s": {"electrons_per_atom": 0.6, "centre_eV": -5.31, "lower_mark_eV": -9.4, "upper_mark_eV": -1.4}, "O 2p": {"electrons_per_atom": 4.7, "centre_eV": -3.19, "lower_mark_eV": -7.7, "upper_mark_eV": -0.3}, "N 2p": {"electrons_per_atom": 3.3, "centre_eV": -4.01, "lower_mark_eV": -8.7, "upper_mark_eV": -0.4}}, "shares_within_0.3_eV_of_the_valence_band_top_percent": {"O 2p": 59, "C 2p": 21, "N 2p": 9, "H 1s": 8, "the rest": 3}, "shares_within_0.3_eV_of_the_conduction_band_bottom_percent": {"C 2p": 69, "N 2p": 19, "O 2p": 4, "H 1s": 3, "the rest": 5}, "shares_of_the_highest_filled_state_percent": {"O 2p": 59, "C 2p": 27, "N 2p": 6, "H 1s": 5, "the rest": 3}, "shares_of_the_lowest_empty_state_percent": {"C 2p": 68, "N 2p": 20, "O 2p": 4, "H 1s": 2, "the rest": 6}}, "structure": {"cell": {"a": 6.783, "b": 10.332, "c": 9.457, "beta": 105.36}, "sites": [["C", "2a", -0.0128, 0, 0.4674], ["C", "2a", 0.0794, 0.4894, 0.1621], ["C", "2a", 0.1155, 0.8804, 0.508], ["C", "2a", 0.1612, 0.5792, 0.9405], ["C", "2a", 0.2722, 0.3604, 0.0368], ["C", "2a", 0.3076, 0.7446, 0.3974], ["C", "2a", 0.341, 0.9114, 0.574], ["C", "2a", 0.3568, 0.2317, 0.8438], ["C", "2a", 0.3492, 0.8956, 0.1941], ["C", "2a", 0.3917, 0.3442, 0.9269], ["C", "2a", 0.3998, 0.7825, 0.2754], ["C", "2a", 0.4447, 0.7857, 0.5473], ["C", "2a", 0.4562, 0.9274, 0.0925], ["H", "2a", 0.0048, 0.616, 0.913], ["H", "2a", 0.0204, 0.0641, 0.5639], ["H", "2a", 0.0358, 0.0514, 0.3803], ["H", "2a", 0.0711, 0.9431, 0.8652], ["H", "2a", 0.0616, 0.5926, 0.1787], ["H", "2a", 0.0587, 0.8219, 0.5861], ["H", "2a", 0.172, 0.4461, 0.2631], ["H", "2a", 0.1963, 0.545, 0.8412], ["H", "2a", 0.2632, 0.6596, 0.9862], ["H", "2a", 0.2427, 0.1629, 0.8578], ["H", "2a", 0.2297, 0.9575, 0.2123], ["H", "2a", 0.3018, 0.5445, 0.6094], ["H", "2a", 0.2913, 0.6391, 0.3965], ["H", "2a", 0.3862, 0.9884, 0.5081], ["H", "2a", 0.397, 0.3007, 0.456], ["H", "2a", 0.4212, 1.0159, 0.0294], ["H", "2a", 0.4226, 0.0397, 0.7255], ["H", "2a", 0.4669, 0.2156, 0.2545], ["O", "2a", 0.1127, 0.805, 0.3799], ["O", "2a", 0.222, 0.4659, 0.5782], ["O", "2a", 0.2568, 0.2667, 0.1163], ["O", "2a", 0.3878, 0.9463, 0.7221], ["O", "2a", 0.4337, 0.6908, 0.6535], ["N", "2a", 0.1811, 0.4738, 0.0458], ["N", "2a", 0.4572, 0.2012, 0.7458]], "relaxed_in": "r²SCAN+rVV10", "starting_structure": "a measured one from the Crystallography Open Database"}, "ground_state": {"method": "r²SCAN+rVV10", "program": "our DFT code", "energy_above_hull_meV_per_atom": 205, "magnetic_order": "none"}, "notes_on_the_results": {"notes": ["The remaining notes are on the crystal's structure and ground state.", "Its volume ends 5% smaller than in the measured structure from which it began. The calculation leaves out thermal and zero-point expansion."]}, "run_times": {"this_property": ["Our DFT code, r²SCAN+rVV10 single point with density of states (76 atoms, 36 k-points, 324-point k-mesh for the density of states): 3.8 min on 16 vCPUs (AMD EPYC)."]}}